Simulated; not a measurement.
{"subject": "Diffusion of one Mn adatom at a B step (with a triangular microfacet) of Ti(0001)", "series": ["Adatoms at a B step (with a triangular microfacet) of Ti(0001), in which the adatom changes", "Mn adatoms at a B step (with a triangular microfacet) of metals' close-packed faces, in which the substrate's metal changes"], "substrate": "The cell has Ti₁₀₈ and one adatom, in 8.70 × 20.62 Å at 90°, and is 25.3 Å high. It was cut from the hcp crystal (a = 2.901 Å in PBEsol, and r²SCAN+rVV10's c/a of 1.580), with close-packed rows along x, and its lowest 54 atoms are held. The slab is the vicinal (1 0 -1 8) face, whose straight steps have no kinks and lie only four or five rows apart. In PBEsol the slab's moments of over 0.3 μB are of both signs. The clean slab was relaxed in each semilocal method, also from one random shake, which found nothing lower by over 0.02 eV. No other reconstruction was tried, whatever the real face does.", "method": {"PBEsol": "Plane-wave PAW in the DFT code, with a cutoff of 420 eV (the middle of a smooth one), 4 × 2 k-points shifted off Γ, Gaussian smearing of 0.15 eV extrapolated to zero, and a dipole correction. Spin is collinear, with a free moment. Each site and saddle is converged to 0.03 eV/Å on DFT's own forces, and each saddle's DFT curvature along its path is negative or nearly zero, unless a doubt says otherwise. Forces had an SCF tolerance of 1e-6 eV an atom, which is looser than the default. Each energy had the default, and the program's search for lower electronic states. In a magnetic slab that search keeps the order of the slab's moments.", "r²SCAN+rVV10": "Converged in the same way at its own lattice constant (+0.9%), with a cutoff of 510 eV. PBEsol's points didn't give its barriers, so it had a search of its own, from those paths.", "RPBE": "Converged in the same way at its own lattice constant (+2.3%), with a cutoff of 420 eV. PBEsol's points didn't give its barriers, so it had a search of its own, from those paths.", "search": "The learned potential PET-OMat-S v1.0.0 and then PET-OMAD-S v1.0.0, corrected to this case's 71 PBEsol points, proposed the structures. From 21 unlike places it found 7 sites and traced 5 paths between sites, and 1 exchange with one surface atom, of which DFT followed the lowest if it came within about 0.6 eV of the hops. Every energy here is DFT's, but which sites a saddle joins, and the stability of each point in other directions, rest on that corrected potential.", "left_out": "The energies have no zero-point or thermal part, and no spin–orbit coupling. The cell is neutral, and the surface has no defects but those named."}, "known_errors": ["Against 5 measured barriers along steps, r²SCAN+rVV10's median error is 35% (0.27 eV), and against 10 measured Ehrlich–Schwoebel barriers it is 0.15 eV (120% of their mean size), with 0.68 eV the worst. PBEsol's are 39% and 136%, and RPBE's 30% and 98%. Always guessing the median measured value would err by 18% and 0.05 eV (44%), so both miss our marks. It was noticed afterwards that one measured descent probably counts from a trap at the step's brink. Counted so, r²SCAN+rVV10's median error falls to 0.10 eV (85%), which still misses. Real steps have kinks, at which descent can be easier. On flat faces, mostly of metals, r²SCAN+rVV10's barriers have a median error of 26% against 87 measurements, which misses our mark of 20%.", "Against 26 measured adsorption energies of metal atoms, nearly all on metals, r²SCAN+rVV10's median error is 26% (0.53 eV; always guessing the measured median gives 15%), and it binds too strongly in 21. That misses our mark of 10%.", "A harder search from other starts, begun on another potential, was made for 7 random cases of this sort (1 slower one had not ended, and may do worse). It changed none of 27 barriers by over 0.03 eV, and 1 more had a value in only one of the searches. Rearranged structures are only met by chance, and it met one over 0.1 eV below the usual search's lowest in none of those cases.", "In 4 random cases at steps, one more layer with a finer k-mesh and more vacuum changed barriers by a mean of 0.02 eV (4% of their mean size) and at most 0.05 eV, and adsorption energies by a mean of 0.01 eV (1% or less of their mean size) and at most 0.01 eV. It changed one case's Ehrlich–Schwoebel barriers by more, from +0.09 to -0.06 eV by a hop, and from -0.07 to -0.16 by exchange. Wider terraces weren't tried. "], "meanings": "An adsorption energy is from the clean slab and the free atom, and is negative where the atom binds. The terrace's hop runs along the step, between the first and second rows behind the edge's own. A barrier for descending counts from the lowest site at the brink, or from the terrace's if the brink has none. An Ehrlich–Schwoebel barrier is the descent's saddle less that of the terrace's hop. In an exchange the adatom takes the place of an atom of the edge, and pushes it out to the step's foot. Exchange on the terrace and along the foot isn't covered, though on some (100) faces it is the terrace's easier move.", "doubts": ["Some of these results are doubtful; see the notes after them."], "energies_eV": {"barrier for hopping on the terrace": {"PBEsol": 0.084, "RPBE": 0.042}, "barrier for hopping along the step's foot": {"PBEsol": 0.351, "RPBE": 0.06}, "barrier for descending by a hop": {"PBEsol": 1.03, "RPBE": 1.443}, "Ehrlich–Schwoebel barrier, by a hop": {"PBEsol": 0.93, "RPBE": 1.426}, "barrier for descending by exchange": {"PBEsol": 0.119, "RPBE": 0.426}, "Ehrlich–Schwoebel barrier, by exchange": {"PBEsol": 0.02, "RPBE": 0.41}, "energy at the step's foot, from the terrace": {"PBEsol": -0.932, "RPBE": -0.389}, "adsorption energy at the step's foot": {"PBEsol": -4.555, "RPBE": -3.12}, "adsorption energy in the rearranged structure": {"PBEsol": -5.113}}, "not_found": ["r²SCAN+rVV10 has no barrier for hopping on the terrace, as its search was stopped before it had converged both the site and the saddle.", "r²SCAN+rVV10 has no barrier for hopping along the step's foot, as its search was stopped before it had converged both the site and the saddle.", "r²SCAN+rVV10 has no barrier for descending by a hop, as its search was stopped before it had converged both the site and the saddle.", "r²SCAN+rVV10 has no barrier for descending by exchange, as its search was stopped before it had converged both the site and the saddle."], "agreement_between_methods": ["The barrier for hopping along the step's foot spans 0.291 eV among these 2 methods, or 142% of their mean size.", "The adsorption energy at the step's foot spans 1.435 eV among these 2 methods, or 37% of their mean size.", "Of descent by a hop and descent by exchange, descent by exchange is lower in PBEsol and RPBE.", "They agree on the sign of each energy that more than one of them gives."], "rates_per_second": {"about": "At 25, 100, 250 and 400 °C, for crossing one copy of that saddle from the site that its barrier counts from, by transition-state theory with no tunnelling or recrossing. Every method takes PBEsol's prefactors, which treat the adatom alone, on a held slab, as a quantum harmonic oscillator. The prefactors haven't been checked against measurements, and an error of 0.1 eV in a barrier changes a rate 49-fold at 25 °C and 5.6-fold at 400 °C.", "hopping on the terrace": {"prefactor": "2.6e12, 2.6e12, 2.6e12, 2.6e12 (from vibrations of 2.2, 2.7 and 4.0 THz at the site, and 2.2 and 4.2 THz across the saddle)", "note": "The barrier is under 3 kT from 25 °C in RPBE, and from 100 °C in PBEsol. The motion is then no longer by separate hops, and the rate is only a scale.", "PBEsol": "9.9e10, 1.9e11, 4.0e11, 6.1e11", "RPBE": "5.1e11, 7.0e11, 1.0e12, 1.3e12", "fastest_over_slowest": "5.1, 3.7, 2.5, 2.1"}, "hopping along the step's foot": {"prefactor": "3.9e12, 3.9e12, 3.9e12, 3.8e12 (from vibrations of 3.1, 4.8 and 6.5 THz at the site, and 4.2 and 6.1 THz across the saddle)", "note": "The barrier is under 3 kT from 25 °C in RPBE. The motion is then no longer by separate hops, and the rate is only a scale.", "PBEsol": "4.6e6, 7.1e7, 1.6e9, 9.1e9", "RPBE": "3.8e11, 6.0e11, 1.0e12, 1.4e12", "fastest_over_slowest": "8.3e4, 8.5e3, 6.4e2, 1.5e2"}, "descending by a hop": {"prefactor": "1.9e12, 1.9e12, 1.9e12, 1.9e12 (from vibrations of 2.4, 3.7 and 7.7 THz at the site, and 5.2 and 7.1 THz across the saddle)", "PBEsol": "7.2e-6, 2.3e-2, 2.2e2, 3.6e4", "RPBE": "7.5e-13, 6.0e-8, 2.3e-2, 2.9e1", "fastest_over_slowest": "9.6e6, 3.8e5, 9.5e3, 1.2e3"}, "descending by exchange": {"prefactor": "2.6e12, 2.6e12, 2.6e12, 2.6e12 (assumed to be that for hopping on the terrace, so these rates may be tenfold off or more)", "note": "The barrier is under 3 kT from 250 °C in PBEsol. The motion is then no longer by separate hops, and the rate is only a scale.", "PBEsol": "2.5e10, 6.4e10, 1.8e11, 3.3e11", "RPBE": "1.6e5, 4.6e6, 2.0e8, 1.7e9", "fastest_over_slowest": "1.5e5, 1.4e4, 9.1e2, 2.0e2"}}, "sites_and_saddles_in_PBEsol": {"terrace site": {"nearest_neighbours_A": "2 Ti at 2.38, 1 Ti at 2.78", "distance_beyond_the_edge's_row_A": -3.7, "height_over_the_edge's_row_A": 1.84, "most_displaced_atom_of_the_slab": "Ti, by 0.22 Å", "adatom's_Hirshfeld_moment_muB_along_the_top_layer's": -3.08, "change_in_the_work_function_eV": -0.1, "atoms_around_the_adatom_A": "Mn 0.00 0.00 0.00; Ti -0.64 -0.98 -2.07; Ti 0.87 1.60 -1.54; Ti -1.97 1.44 -1.33; Ti 2.11 -0.93 -1.82; Ti 0.84 0.23 -3.98; Ti -0.65 3.94 -0.97; Ti -3.53 -0.98 -1.88"}, "saddle on the terrace": {"energy_over_the_terrace_site_eV": 0.084, "nearest_neighbours_A": "1 Ti at 2.40, 2 Ti at 2.65", "distance_beyond_the_edge's_row_A": -3.71, "height_over_the_edge's_row_A": 2.01, "most_displaced_atom_of_the_slab": "Ti, by 0.21 Å", "adatom's_Hirshfeld_moment_muB_along_the_top_layer's": -3.71, "change_in_the_work_function_eV": -0.13, "adatom's_rough_share_of_the_motion_along_the_path": 0.81, "atoms_around_the_adatom_A": "Mn 0.00 0.00 0.00; Ti 0.01 1.64 -1.75; Ti -1.37 -0.90 -2.08; Ti 1.38 -0.90 -2.08; Ti -2.85 1.52 -1.43; Ti 2.86 1.53 -1.43; Ti 0.01 0.23 -4.16"}, "site at the brink": {"energy_over_the_terrace_site_eV": -0.015, "nearest_neighbours_A": "1 Ti at 1.99, 1 Ti at 2.20", "distance_beyond_the_edge's_row_A": -1.05, "height_over_the_edge's_row_A": 1.5, "most_displaced_atom_of_the_slab": "Ti, by 0.21 Å", "adatom's_Hirshfeld_moment_muB_along_the_top_layer's": -0.01, "change_in_the_work_function_eV": 0.01, "atoms_around_the_adatom_A": "Mn 0.00 0.00 0.00; Ti -0.90 1.37 -1.12; Ti 0.47 -1.12 -1.83; Ti 1.85 1.28 -1.16; Ti -2.29 -1.01 -1.53; Ti 3.36 -1.09 -1.53; Ti -0.99 0.05 -3.74; Ti 0.58 2.45 -3.26; Ti 2.06 0.03 -3.65"}, "saddle of the descent by a hop": {"energy_over_the_terrace_site_eV": 1.014, "nearest_neighbours_A": "1 Ti at 1.85", "distance_beyond_the_edge's_row_A": 0.5, "height_over_the_edge's_row_A": 0.87, "most_displaced_atom_of_the_slab": "Ti, by 0.66 Å", "adatom's_Hirshfeld_moment_muB_along_the_top_layer's": -0.08, "change_in_the_work_function_eV": 0.05, "adatom's_rough_share_of_the_motion_along_the_path": 0.77, "atoms_around_the_adatom_A": "Mn 0.00 0.00 0.00; Ti -1.73 0.13 -0.62; Ti 2.02 -0.16 -0.98; Ti 0.05 -2.20 -1.24; Ti 0.11 0.64 -2.56; Ti -1.45 -1.61 -3.36; Ti 1.55 -1.63 -3.35; Ti -1.36 3.14 -2.28; Ti 1.59 3.10 -2.22; Ti -2.82 -2.76 -1.38; Ti -2.78 0.80 -3.04"}, "saddle of the descent by exchange": {"energy_over_the_terrace_site_eV": 0.104, "nearest_neighbours_A": "1 Ti at 2.03, 1 Ti at 2.30", "distance_beyond_the_edge's_row_A": -1.07, "height_over_the_edge's_row_A": 1.31, "most_displaced_atom_of_the_slab": "Ti, by 0.45 Å", "adatom's_Hirshfeld_moment_muB_along_the_top_layer's": -0.03, "change_in_the_work_function_eV": -0.01, "adatom's_rough_share_of_the_motion_along_the_path": 0.24, "atoms_around_the_adatom_A": "Mn 0.00 0.00 0.00; Ti -0.74 1.62 -0.97; Ti 0.97 -1.34 -1.59; Ti -1.91 -1.00 -1.30; Ti 1.98 1.16 -1.04; Ti -0.41 0.04 -3.41; Ti -3.67 1.33 -1.00; Ti 0.94 2.51 -3.08"}, "site at the step's foot": {"energy_over_the_terrace_site_eV": -0.932, "nearest_neighbours_A": "1 Ti at 1.95", "distance_beyond_the_edge's_row_A": 1.61, "height_over_the_edge's_row_A": -0.41, "most_displaced_atom_of_the_slab": "Ti, by 0.42 Å", "adatom's_Hirshfeld_moment_muB_along_the_top_layer's": 0.01, "change_in_the_work_function_eV": 0.04, "atoms_around_the_adatom_A": "Mn 0.00 0.00 0.00; Ti 0.00 -1.91 0.39; Ti 0.00 1.96 -1.41; Ti 1.42 -0.57 -1.88; Ti -1.42 -0.57 -1.88; Ti 2.86 -1.60 0.07; Ti -2.86 -1.60 0.07; Ti -2.84 1.70 -1.16; Ti 2.84 1.70 -1.16; Ti 0.00 -3.09 -2.36"}, "saddle along the step's foot": {"energy_over_the_terrace_site_eV": -0.581, "nearest_neighbours_A": "1 Ti at 2.10, 2 Ti at 2.42, 2 Ti at 2.52", "distance_beyond_the_edge's_row_A": 1.81, "height_over_the_edge's_row_A": -0.51, "most_displaced_atom_of_the_slab": "Ti, by 0.16 Å", "adatom's_Hirshfeld_moment_muB_along_the_top_layer's": 0.0, "change_in_the_work_function_eV": 0.1, "adatom's_rough_share_of_the_motion_along_the_path": 0.52, "atoms_around_the_adatom_A": "Mn 0.00 0.00 0.00; Ti 0.00 -0.77 -1.96; Ti 1.36 -1.99 0.18; Ti -1.37 -1.99 0.18; Ti 1.44 1.67 -1.21; Ti -1.44 1.67 -1.21; Ti 2.91 -0.80 -1.73; Ti -2.91 -0.80 -1.74; Ti 0.00 1.44 -3.62"}, "rearranged structure": {"energy_over_the_terrace_site_eV": -1.49, "nearest_neighbours_A": "1 Ti at 2.26, 1 Ti at 2.28, 1 Ti at 2.39, 1 Ti at 2.40, 1 Ti at 2.48, 1 Ti at 2.63", "distance_beyond_the_edge's_row_A": -0.4, "height_over_the_edge's_row_A": -0.19, "most_displaced_atom_of_the_slab": "Ti, by 1.80 Å, with its neighbours 1 Mn at 2.26, 1 Ti at 2.61, 1 Ti at 2.71, 1 Ti at 2.77 Å", "adatom's_Hirshfeld_moment_muB_along_the_top_layer's": 0.0, "change_in_the_work_function_eV": -0.07, "atoms_around_the_adatom_A": "Mn 0.00 0.00 0.00; Ti -0.52 2.12 0.57; Ti 2.22 0.30 0.44; Ti -0.65 -1.02 -2.05; Ti 0.90 -2.22 -0.02; Ti 0.99 1.54 -1.68; Ti -2.62 0.04 0.18; Ti -1.87 1.56 -1.71; Ti 2.22 -0.95 -2.02; Ti -2.02 -2.44 -0.10; Ti -3.40 -1.07 -2.14; Ti -0.43 1.11 -4.02; Ti -0.41 3.99 -1.25"}}, "clean_surface": {"work_function_eV": {"PBEsol": 4.04, "r²SCAN+rVV10": 3.88, "RPBE": 3.73}, "largest_Hirshfeld_moment_of_an_atom_muB": {"PBEsol": 0.6, "r²SCAN+rVV10": 1.8, "RPBE": 1.23}}, "free_atom": {"moment_muB": {"PBEsol": 5.0, "r²SCAN+rVV10": 5.0, "RPBE": 5.0}}, "notes_on_the_results": {"doubts": ["The search met a structure in which the atom has gone beneath the surface, or displaced or reacted with its atoms, and which is 0.56 eV lower in PBEsol. So any barriers are those of a metastable adatom, and the barrier to that structure, which wasn't calculated, may be lower.", "The separate search in RPBE gave a lower barrier for hopping along the step's foot. Its saddle isn't quite PBEsol's, so the difference may be a missed path's, and not the functional's.", "For the terrace site and saddle on the terrace, the program warned in PBEsol that it couldn't confirm the electronic state as the lowest.", "The methods give the adatom unlike spins at its lowest site, with 0.0 μB in PBEsol and 2.3 μB in RPBE."]}, "run_times": ["r²SCAN+rVV10 relaxation of a bulk metal in the DFT code (2 atoms): 12 s on 8 vCPUs (AMD EPYC).", "r²SCAN+rVV10 relaxation of a clean slab (108 atoms): 9,922 s on 16 vCPUs (AMD EPYC).", "PBEsol relaxation of a bulk metal in the DFT code (2 atoms): 9 s on 8 vCPUs (AMD EPYC).", "PBEsol relaxation of a clean slab, 2 runs (108 atoms): 1,695 to 2,604 s each on 16 vCPUs (AMD EPYC, Intel Xeon).", "search for sites and paths on the learned potential PET-OMat-S v1.0.0 (109 atoms): 389 s on 8 vCPUs (AMD EPYC).", "PBEsol single points that steer the search in the DFT code, 10 runs (109 atoms): 1,514 to 8,707 s each on 16 vCPUs (AMD EPYC, AMD EPYC 9755, Intel Xeon, Intel Xeon Platinum 8488C).", "search for sites and paths on the learned potential PET-OMAD-S v1.0.0, corrected to the DFT points so far, 11 runs (109 atoms): 294 to 3,767 s each on 8 vCPUs (AMD EPYC, Intel Xeon).", "PBEsol points that settle a minimum, and its search for lower states, in the DFT code, 5 runs (109 atoms): 3,084 to 5,177 s each on 16 vCPUs (AMD EPYC, AMD EPYC 9755, Intel Xeon).", "PBEsol points that settle a saddle, and its search for lower states, in the DFT code, 6 runs (109 atoms): 1,782 to 24,679 s each on 32 vCPUs (AMD EPYC, AMD EPYC 9755, Intel Xeon, Intel Xeon 6975P-C).", "PBEsol points that settle a saddle, and its search for lower states, in the DFT code (109 atoms): 4,119 s on 16 vCPUs (Intel Xeon).", "PBEsol single point of a clean slab, with the search for lower states, in the DFT code (108 atoms): 4,026 s on 16 vCPUs (Intel Xeon 6975P-C).", "PBEsol states of a free atom in the DFT code (1 atoms): 10 s on 8 vCPUs (AMD EPYC).", "PBEsol single points for the adatom's vibrations in the DFT code, 6 runs (109 atoms): 1,949 to 3,087 s each on 16 vCPUs (AMD EPYC 9755, Intel Xeon 6975P-C).", "r²SCAN+rVV10 single point of a clean slab, with the search for lower states, in the DFT code (108 atoms): 5,399 s on 16 vCPUs (AMD EPYC 9755).", "r²SCAN+rVV10 states of a free atom in the DFT code (1 atoms): 39 s on 8 vCPUs (AMD EPYC).", "r²SCAN+rVV10 points that settle a minimum, and its search for lower states, in the DFT code, 6 runs (109 atoms): 3,529 to 7,563 s each on 32 vCPUs (AMD EPYC 9755, Intel Xeon 6975P-C).", "r²SCAN+rVV10 points that settle a saddle, and its search for lower states, in the DFT code, 9 runs (109 atoms): 2,470 to 11,962 s each on 32 vCPUs (AMD EPYC 9755, Intel Xeon 6975P-C, Intel Xeon Platinum 8175M).", "r²SCAN+rVV10 single points that steer the search in the DFT code, 8 runs (109 atoms): 1,906 to 2,932 s each on 32 vCPUs (AMD EPYC 9755, Intel Xeon 6975P-C).", "RPBE relaxation of a bulk metal in the DFT code (2 atoms): 9 s on 8 vCPUs (AMD EPYC).", "RPBE relaxation of a clean slab, 2 runs (108 atoms): 930 to 3,519 s each on 16 vCPUs (Intel Xeon).", "RPBE single point of a clean slab, with the search for lower states, in the DFT code (108 atoms): 2,625 s on 16 vCPUs (AMD EPYC 9755).", "RPBE states of a free atom in the DFT code (1 atoms): 13 s on 8 vCPUs (AMD EPYC).", "RPBE points that settle a minimum, and its search for lower states, in the DFT code, 2 runs (109 atoms): 2,844 to 6,041 s each on 16 vCPUs (Intel Xeon 6975P-C).", "RPBE points that settle a saddle, and its search for lower states, in the DFT code, 6 runs (109 atoms): 1,892 to 5,874 s each on 16 vCPUs (AMD EPYC 9755, Intel Xeon 6975P-C).", "RPBE points that settle a minimum, and its search for lower states, in the DFT code (109 atoms): 3,291 s on 32 vCPUs (Intel Xeon 6975P-C).", "RPBE points that settle a saddle, and its search for lower states, in the DFT code, 5 runs (109 atoms): 1,881 to 7,849 s each on 32 vCPUs (AMD EPYC 9755, Intel Xeon 6975P-C).", "RPBE single points that steer the search in the DFT code, 2 runs (109 atoms): 1,136 to 1,490 s each on 32 vCPUs (AMD EPYC 9755, Intel Xeon 6975P-C).", "RPBE single points that steer the search in the DFT code (109 atoms): 2,614 s on 16 vCPUs (AMD EPYC 9755)."]}